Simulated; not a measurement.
{"formula": "Co2Ta9S6", "space_group": "P-62m", "property": "a calculation that gave no result", "of": {"calculation": "the vibrations' shifts with pressure"}, "method": {"name": "the vibrations' shifts with pressure, for the crystal as relaxed in r²SCAN", "program": "dft"}, "notes": ["The remaining notes are on the crystal's structure and ground state.", "A measured crystal that otherwise matches it is reported with a distortion to a lower symmetry, which the calculated one lacks.", "r²SCAN can give a metal moments that are too large, or that the real one lacks, and can choose the wrong order."], "caution": "The crystal's structure or ground state is in some doubt; see the notes after the results.", "structure": {"cell": {"a": 10.224, "c": 3.346}, "sites": [["Co", "2c", "1/3", "2/3", 0], ["Ta", "3f", 0.4556, 0, 0], ["Ta", "6k", 0.2002, 0.737, 0.5], ["S", "3f", 0.7037, 0, 0], ["S", "3g", 0.2728, 0, 0.5]], "relaxed_in": "r²SCAN", "starting_structure": "a calculated one from the Materials Project"}, "ground_state": {"method": "r²SCAN", "program": "dft", "energy_above_hull_meV_per_atom": 0, "magnetic_order": "antiferromagnetic"}, "notes_on_the_results": {"notes": ["It was stopped before it finished.", "The remaining notes are on the crystal's structure and ground state.", "In its magnetic order, a distortion shifts atoms by up to 0.01 Å, which is averaged out in the structure that is given."]}, "run_times": {"this_calculation": ["r²SCAN relaxation in a fixed cell, 8 runs (34 atoms, 160 k-points, spin-polarised): from 4.1 min (3 steps) to 7.6 min (6 steps) on 16 vCPUs (AMD EPYC), summing to 44 min.", "r²SCAN finite-difference Γ-point phonons with their ground state, 2 runs (34 atoms, 160 k-points, spin-polarised): 7.6 to 7.7 h each on 16 vCPUs (AMD EPYC).", "r²SCAN finite-difference Γ-point phonons with their ground state, unfinished (34 atoms, 160 k-points, spin-polarised): 8.1 h on 16 vCPUs (AMD EPYC).", "Together these used 386 vCPU-hours."]}}